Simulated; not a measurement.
{"formula": "Ti3Mn2Ga3", "space_group": "P-62m", "property": "magnetic ordering temperature, exchange couplings and magnons", "method": {"name": "r²SCAN linear response, with a classical Monte Carlo", "program": "The DFT code and UppASD 6.0.2"}, "notes": ["The spins are turned slightly, with all the electrons free to relax, and the energy is mapped on E = −Σ J e·e over pairs of unit vectors, so a positive J favours parallel spins.", "The Curie–Weiss temperature is much rougher than an ordering temperature, and can have the wrong sign where couplings compete.", "A coupling's neighbours are the number of such pairs that an atom of its first site has, on average.", "The remaining notes are on the crystal's structure and ground state.", "r²SCAN can give a metal moments that are too large, or that the real one lacks, and can choose the wrong order."], "values": {"curie_temperature_K": 1450, "mean_field_temperature_K": 1850, "curie_weiss_temperature_K": 1850, "model_keeps_the_order": true, "magnon_bandwidth_meV": 882, "spin_wave_stiffness_meV_Å2": 1690, "exchange_stiffness_pJ_per_m": 20, "mean_spins_with_what_they_induce_μB": {"Mn": 1.79}, "chief_couplings": [{"pair": "Mn–Mn", "distance_Å": 3.17, "neighbours": 2, "J_meV": 37.1}, {"pair": "Mn–Mn", "distance_Å": 3.87, "neighbours": 3, "J_meV": 58.2}, {"pair": "Mn–Mn", "distance_Å": 5.0, "neighbours": 6, "J_meV": 34.9}, {"pair": "Mn–Mn", "distance_Å": 6.34, "neighbours": 2, "J_meV": 13.2}, {"pair": "Mn–Mn", "distance_Å": 6.7, "neighbours": 6, "J_meV": -5.2}, {"pair": "Mn–Mn", "distance_Å": 7.42, "neighbours": 6, "J_meV": 1.5}, {"pair": "Mn–Mn", "distance_Å": 7.42, "neighbours": 12, "J_meV": 1.0}]}, "structure": {"cell": {"a": 6.702, "c": 3.171}, "sites": [["Ti", "3f", 0.4117, 0, 0], ["Mn", "2d", "1/3", "2/3", 0.5], ["Ga", "3g", 0.7623, 0, 0.5]], "relaxed_in": "r²SCAN", "starting_structure": "a calculated one from the Alexandria database"}, "ground_state": {"method": "r²SCAN", "program": "dft", "energy_above_hull_meV_per_atom": 109, "magnetic_order": "ferrimagnetic"}, "notes_on_the_results": {"notes": ["In this calculation it is a metal. The moment on Ti (0.70 μB) counts as induced, and not as a spin. Induced moments are by Hirshfeld's partitioning.", "All of one atom's couplings add up to: Mn +478 meV. The model fades them out between 12 and 24 Å, and each sum is of the faded ones, though the chief couplings are given whole.", "In the model this order is stable against every small turn, so no spiral, canting or other order lies lower.", "The magnons are from linear spin-wave theory without anisotropy. Their stiffness is the geometric mean of three principal values that run from 1300 to 2800 meV Å². The higher magnons would be broadened by the electrons' spin flips.", "The response is on a k-mesh of 1,024 points, with a smearing of 0.1 eV.", "A metal's distant couplings converge slowly. In our test on 142 metals of up to 16 atoms, by the force theorem, a k-mesh 1.5 times as fine, with the couplings faded out by 36 Å, changed the mean-field temperature by a median 1%. It changed those stiffnesses and magnon speeds that we would give as values by a median 3%, and one in ten by over 14%, and it reversed the order's stability against small turns in 9 of the metals."]}, "run_times": {"this_property": ["r²SCAN single point (8 atoms, 144 k-points, spin-polarised, light settings): 20 s on 4 vCPUs (Intel Xeon).", "r²SCAN single point with exchange couplings (8 atoms, 1,024 k-points, spin-polarised): 17 min on 8 vCPUs (Intel Xeon).", "UppASD, classical Heisenberg Monte Carlo temperature scan with the model's ground state and spin waves (2 spins and 938 couplings per cell, supercells of some thousands of spins): 6.8 min on 2 vCPUs (AMD EPYC).", "Together these used 2.5 vCPU-hours."]}}